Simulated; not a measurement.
{"formula": "UTiNb2O10", "space_group": "Fddd", "property": "electronic permittivity and Born charges", "method": {"name": "HSE06 perturbation theory, with the ions held, on the structure from r²SCAN", "program": "dft", "known_error": "In our tests of HSE06 on 19 crystals without moments, the electronic permittivity was typically 2% from the measured one, and at worst 35% too low, but no tested crystal had Pa or a heavier actinide."}, "notes": ["The indices and the reflectance, at normal incidence, hold well below the gap and above the vibrations, and the polarisability is by Clausius and Mossotti's relation. A single permittivity is a mean over directions, and the single index and the reflectance follow from the mean electronic permittivity. The principal indices are listed lowest first, and the birefringence is their spread.", "Tensors have x along a and y in the plane of a and b, and a Born tensor is that of the atom at its site's listed position, with a row for each direction of the field. An element's sites are numbered in the structure's order.", "The structure's stability wasn't tested in HSE06.", "The values leave out spin–orbit coupling.", "The remaining notes are on the crystal's structure and ground state.", "Where empty 5f levels set the gap, that in r²SCAN can be far narrower than a hybrid functional's, and we haven't tested it against measurement.", "With spin–orbit coupling a gap in r²SCAN is usually too narrow, so it needn't be nearer the real one than the gap without."], "values": {"electronic_permittivity": 4.46, "refractive_index": 2.11, "principal_refractive_indices": [2.034, 2.134, 2.163], "birefringence": 0.128, "reflectance_below_the_gap": 0.128, "electronic_polarisability_Å3_per_formula_unit": 24.4, "electronic_permittivity_tensor": [[4.55, 0, 0], [0, 4.68, 0], [0, 0, 4.14]], "born_charges_e": [{"site": "U", "mean": 5.22, "tensor": [[5.13, 0, 0], [0, 5.01, 0], [0, 0, 5.5]]}, {"site": "Ti", "mean": 7.15, "tensor": [[7.45, 0, 0], [0, 6.73, 0], [0, 0, 7.28]]}, {"site": "Nb", "mean": 6.72, "tensor": [[6.91, -0.24, 0], [-0.23, 7.64, 0], [0, 0, 5.62]]}, {"site": "O1", "mean": -2.87, "tensor": [[-5.07, 0, -1.23], [0, -2.47, 0], [-1.21, 0, -1.07]]}, {"site": "O2", "mean": -1.39, "tensor": [[-0.65, 0.02, 0], [0.01, -0.63, 0], [0, 0, -2.89]]}, {"site": "O3", "mean": -2.55, "tensor": [[-0.95, -0.02, 0], [0, -0.97, 0], [0, 0, -5.75]]}, {"site": "O4", "mean": -3.05, "tensor": [[-3.26, 1.16, 0.17], [1.12, -4.73, -0.67], [0.12, -0.61, -1.15]]}]}, "structure": {"origin_choice": 2, "cell": {"a": 7.239, "b": 12.479, "c": 16.902}, "sites": [["U", "8a", 0.125, 0.125, 0.125], ["Ti", "8b", 0.125, 0.125, 0.625], ["Nb", "16g", 0.125, 0.125, 0.4029], ["O", "16f", 0.125, 0.3289, 0.125], ["O", "16g", 0.125, 0.125, 0.0197], ["O", "16g", 0.125, 0.125, 0.5085], ["O", "32h", 0.0746, 0.2735, 0.8744]], "relaxed_in": "r²SCAN", "starting_structure": "a calculated one from the Materials Project"}, "ground_state": {"method": "r²SCAN", "program": "dft", "energy_above_hull_meV_per_atom": 0, "magnetic_order": "none"}, "run_times": {"this_property": ["HSE06 single point (28 atoms, 16 k-points): 2.0 min on 16 vCPUs (AMD EPYC).", "HSE06 DFPT permittivity and Born charges with their ground state (28 atoms, 16 k-points): 7.9 min on 32 vCPUs (AMD EPYC).", "Together these used 4.8 vCPU-hours."]}}